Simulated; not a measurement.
{"film": "amorphous In₂O₃", "defect": "one added H", "series": "Added H atoms in amorphous In₂O₃, from site to site", "method": "Plane-wave PAW DFT in our DFT code, at the one k-point (¼, ¼, ¼) and at the film's own fixed lattice. r²SCAN found the structures, with the middle of a smooth cutoff at 330 eV in the searches and then at 540 eV. HSE06, DD-PBE0 and HISS are single points at those structures, at 510 eV. DD-PBE0 has 1/ε∞ = 0.243 of exact exchange, by the film's calculated ε∞, and HISS is a double range-separated hybrid. An even number of electrons was relaxed without spin, and then tested for a lower magnetic state in r²SCAN, but in the hybrids only at saddles with a narrow gap. \"HSE06, relaxed\" is no single point, but has each structure converged again in HSE06. At each charge DFT relaxed starting structures about the site, and for a full shell that stayed there a learned potential proposed more. The lowest form at the site was taken, which needn't be the lowest in the cell. Where hops were searched, it then settled, step by step, into any lower minimum that it reaches with its electrons kept, either over less than 0.2 eV or, if that minimum is no hop away, by a way no higher than its lowest hop. Values are for the settled form unless they say otherwise. H was searched throughout one sphere, of radius 3.5 Å about an O, so its forms lie at different places. At +1 it's a hydroxyl. At −1 it was searched as H⁻ on metal, and separately as a hydroxyl beside two electrons that metals trap within 4.2 Å of the H, and a level takes the lower of those in each method unless it says otherwise. That second search mostly began by drawing two metals together as the O between them made way. It had no learned potential, hops or settling, so how fast its form arises is unknown, and charge 0 wasn't started from it. A formation energy has the Fermi level at the conduction edge, counts O from ½O₂ and H from ½H₂ at rest, and has Kumagai and Oba's correction for a charge's images. A level (q/q′) is the Fermi level at which those charges tie. Levels are counted from the same method's conduction edge in the perfect cell, with its atoms at rest, so a negative one is in the gap and a positive one in the band. That edge is at Γ, from a 2×2×2 mesh. Electrons that spread over more than a quarter of the atoms are the band's, and give no value. Atoms' shares and charges, lengths and harmonic wavenumbers are r²SCAN's. A free energy adds the ideal gas and three modes for each atom that comes or goes, and no other change in the film's vibrations or edges. To see whether the glass itself had relaxed, each full shell's form was undone, with any missing O put back in the best of up to 25 holes. A form one hop away wasn't, and may include such a gain. It's the end of one of the lowest few hops, and others may end lower. In, Ga and Zn count as bonded to O within 2.65, 2.35 and 2.5 Å, and to H within 2.45, 2.2 and 2.25. A bond to O is broken or made if it passes that by 0.15 Å on both sides. Coordinates are in Å from the O, the vacant site, the H or the middle of two H.", "film's_making": "The film is modelled by 7 cubic, periodic and stoichiometric cells of 180 atoms, with no surface and no hydrogen of their own. A learned potential cooled each from a melt, at 30 K/ps from 1,900 to 700 K, at no pressure. Most compositions were cooled more slowly, but those like this one then tend to crystallise. 5 more of this film's cells were dropped for beginning to crystallise. r²SCAN relaxed the cells to zero pressure, though a cube keeps a shear stress of about 1 GPa, and aged them: it put a vacancy (neutral, and +2) or a proton at each O, or a hydride beside each metal atom, relaxed, undid that and relaxed again, and kept any form that was over 0.04 eV lower with no O–O or metal–metal bond. A wider search can still find lower ones. A sputtered or ALD film isn't made so, and its structure may differ.", "known_errors": "At 34 sites r²SCAN's search was repeated with twice the effort and another seed. Of their 60 forms, 49 kept their energy within 0.05 eV. Seven came out lower, by up to 0.4 eV (about 30% of r²SCAN's gap), and four higher, by up to 0.75. Forms in five compositions were relaxed again in cells eight times as large, in r²SCAN at the lower cutoff and with no new search. Some bare vacancies then gave their electrons to the band, and fell by 0.4 to 1.5 eV (30% of r²SCAN's gap or more), so the small cell can hold forms that a film wouldn't. They were all three neutral ones whose filled level lay within 0.3 eV of the conduction edge, three of 13 from there to 0.7, and seven of nine at +1 within 0.6, but none of 13 deeper forms. With electrons kept at the defect, 39 levels moved by 0.05 eV (root mean square; 4% of that gap), and 81 formation energies by 0.06, but 20 others, in which more than five atoms move over 0.5 Å, by 0.18 (15%). At the same structures, 16 r²SCAN levels differed in VASP by 0.04 eV, and 40 formation energies by 0.07 (root mean squares; 3 and 5% of the gap). From each method's conduction edge, 29 levels lay on average 0.57 eV higher in r²SCAN than in the RPA with G₀W₀'s edge, and 0.40 higher in HSE06 (19 and 14% of G₀W₀'s gap). DD-PBE0's and HISS's differed from the RPA's by 2 and 5% of it (root mean squares), though their gaps are 17% wider. Those tests were made before the hydroxyl was searched at −1. With about twice the starts its energy stayed within 0.05 eV at 17 of 24 sites, fell at six, by up to 0.3 eV (about 25% of r²SCAN's gap), and rose at one, by 0.4. A site then also starts from the whole cell's other minima, which lowered about one in eight, by a median of 0.3 eV and up to 1.2. Others may be missed by as much. In cells eight times as large, 20 forms with two electrons trapped beside one H were relaxed again too. Five of the nine whose filled level lay over r²SCAN's conduction edge or within 0.3 eV of it gave them to the band, but none of 11 deeper ones. With their electrons kept, their levels moved by 0.05 eV (root mean square; 3% of r²SCAN's gap). With the hydroxyl, 13 r²SCAN levels differed in VASP by 0.02 eV (2% of the gap), and 11 lay on average 0.57 eV over the RPA's, HSE06's 0.36 over, DD-PBE0's 0.04 under and HISS's 0.06 over (19, 12, 1 and 2% of G₀W₀'s gap). The correction for images puts its whole charge at the H, which by a model of two point charges lowers its level by about 0.02 eV.", "lab_check": "We found no measured thermodynamic level or formation energy of this defect in an amorphous film, so those and their trends with composition are unchecked. r²SCAN and HSE06 make H a shallow donor in crystalline ZnO, In₂O₃ and β-Ga₂O₃, as H or muonium is observed to be, while DD-PBE0 and HISS put its (+1/−1) level 0.3 eV under β-Ga₂O₃'s conduction edge. In dense amorphous InGaZnO₄ each method makes the lowest H⁺ stabler than the lowest H⁻ up to the conduction edge, in all eight cells, and in HSE06 no neutral atom was stable at any of 58 sites, as measured carriers and muons imply. A hydroxyl beside two trapped electrons, which was searched after that check, is stabler than the cell's lowest H⁺ at the edge in one of them in DD-PBE0 and HISS, and in none in r²SCAN or HSE06. With no bar set, H⁻'s filled level there (at the 50 or so sites where it stood out from the valence band) was on average 27% shallower in HSE06 than a measured state that grows with H but may be OH's, and 3 to 6% deeper in HISS and DD-PBE0. Five of hydrogen's harmonic wavenumbers in crystalline ZnO and In₂O₃ were 5.3% from measured ones in r²SCAN (root mean square, with the stretches' anharmonicity taken out), which just misses our bar of 5%. HSE06's gap of amorphous InGaZnO₄ is 21% under measured ones, and DD-PBE0's and HISS's are 8 to 9% over.", "cell": {"atoms": "In72 O108", "side_Å": 13.59, "film's_density_g/cm³": 6.77}, "site": "cell 7, site 129, an O that was chosen at random, apart from its cell's others", "cell's_gap_eV": {"r²SCAN": 1.05, "HSE06": 2.04, "DD-PBE0": 2.67, "HISS": 3.0, "HSE06, relaxed": 2.14}, "calculated_static_permittivity_in_the_correction": 15.9, "charges": [{"charge": "+1", "starting_structures": "54, of which 8 went to another place or bonding", "hydrogen_is": "a hydroxyl", "hydrogen": [{"nearest_O_Å": 0.976, "next_O_Å": 2.13, "between_those_O_Å": 3.08, "nearest_O's_metals": "In at 2.08 Å (5 O), In at 2.19 Å (6 O)", "Bader_charge_e": 0.62}], "from_the_chosen_site_Å": 3.45, "film's_change": {"furthest_move": "In by 2.25 Å", "move_over_0.5_Å": "4 In and 8 O", "bonds_broken": "7 In–O", "bonds_made": "10 In–O"}, "atoms_within_3.5_Å_xyz": "H 0.00 0.00 0.00; O 0.83 0.01 0.52; O -1.56 0.50 -1.36; In 1.63 1.93 0.64; In 2.04 -1.81 0.46; O -2.13 0.54 1.74; O 1.06 -2.63 -1.21; In -3.31 0.56 -0.03; O 1.65 2.61 -1.33; O 0.41 -3.12 1.34; O -2.21 -2.45 -1.00", "H's_wavenumbers_cm⁻¹": [3556, 1036, 569], "formation_energy_eV": {"r²SCAN": -1.71, "HSE06": -1.22, "DD-PBE0": -0.97, "HISS": -0.52, "HSE06, relaxed": -1.2}, "of_which_the_images'_correction_in_r²SCAN_eV": 0.05}, {"charge": "0", "searched_without": "any start from the hydroxyl beside trapped electrons, which with one electron may be a form too, and the lowest", "starting_structures": "2, of which 2 gave electrons to the conduction band", "no_form": "r²SCAN found none here, and the hybrids weren't tried."}, {"charge": "−1", "searched_as": "H⁻ on metal", "starting_structures": "45, of which 7 went to another place or bonding and 16 gave electrons to the conduction band", "hydrogen_is": "H on metal", "hydrogen": [{"nearest_O_Å": 2.382, "its_metals": "In at 1.75 Å (3 O), In at 2.23 Å (6 O)", "Bader_charge_e": -0.42}], "from_the_chosen_site_Å": 2.49, "film's_change": {"furthest_move": "O by 0.86 Å", "move_over_0.5_Å": "1 O", "bonds_broken": "1 In–O", "bonds_made": "1 In–O"}, "atoms_within_3.5_Å_xyz": "H 0.00 0.00 0.00; In 0.46 1.54 -0.68; In -1.89 -1.08 -0.44; O -0.58 -0.87 -2.14; O -1.53 -0.92 1.70; O 2.04 -1.48 0.39; In 0.50 -1.86 1.77; O -0.57 2.41 0.92; In 1.12 -2.04 -1.50; O -0.44 -2.73 -0.08; O 0.84 0.08 2.74; In -1.08 1.06 2.52; O 2.47 1.77 -0.23; O -3.28 0.49 -0.08; O 0.20 2.14 -2.63; O 2.64 -0.80 -2.11", "H's_wavenumbers_cm⁻¹": [1726, 823, 594], "highest_filled_Kohn–Sham_level_with_over_8%_on_H,_where_near_or_over_the_valence_edge_eV": {"r²SCAN": -0.95, "HSE06": -1.76, "DD-PBE0": -2.38, "HISS": -2.58, "HSE06, relaxed": -1.8}, "formation_energy_eV": {"r²SCAN": 2.21, "HSE06": 2.09, "DD-PBE0": 1.81, "HISS": 1.74, "HSE06, relaxed": 2.05}, "of_which_the_images'_correction_in_r²SCAN_eV": 0.09, "a_lower_form_one_hop_away": {"hop": "H moves among the metals", "barrier_in_r²SCAN_eV": 0.54, "formation_energy_eV": {"r²SCAN": 1.57, "HSE06": 1.6, "DD-PBE0": 1.31, "HISS": 1.28, "HSE06, relaxed": 1.54}}, "to_add_for_a_free_energy_eV": {"for its H, against 0.05 bar of H₂": {"100 °C": 0.31}}}, {"charge": "−1", "searched_as": "a hydroxyl beside two trapped electrons", "starting_structures": "86, of which 66 gave electrons to the conduction band, 10 went to another place or bonding and 2 trapped their charge elsewhere in the film", "hydrogen_is": "a hydroxyl", "hydrogen": [{"nearest_O_Å": 0.973, "next_O_Å": 2.18, "between_those_O_Å": 2.72, "nearest_O's_metals": "In at 2.19 Å (6 O), In at 2.27 Å (6 O), In at 2.29 Å (5 O)", "Bader_charge_e": 0.61}], "trapped_electrons": {"of_the_highest_filled_level": "In with 3 O has 25% (and gains 0.72 e), In with 5 O has 8% (and gains 0.20 e)", "closest_of_those_metals": "In–In at 3.19 Å, against 5.11 in the perfect film"}, "from_the_chosen_site_Å": 3.15, "film's_change": {"furthest_move": "In by 1.95 Å", "move_over_0.5_Å": "4 In and 4 O", "bonds_broken": "6 In–O", "bonds_made": "7 In–O"}, "atoms_within_3.5_Å_xyz": "H 0.00 0.00 0.00; O -0.52 -0.76 -0.31; O -0.25 1.80 -1.20; In -1.04 0.19 -2.33; O -1.68 1.05 1.76; In 0.84 -2.54 0.04; In -2.18 -1.19 1.05; O 2.02 0.97 1.67; O 2.42 -1.46 -0.62; In -0.96 2.72 0.57; O 1.62 -2.04 1.99; O 0.89 -0.54 -3.24; O -0.90 -3.08 1.15", "H's_wavenumbers_cm⁻¹": [3624, 832, 820], "trapped_electrons'_Kohn–Sham_level_eV": {"r²SCAN": 0.18, "HSE06": -0.15, "DD-PBE0": -0.72, "HISS": -0.46, "HSE06, relaxed": -0.42}, "formation_energy_eV": {"r²SCAN": 1.24, "HSE06": 1.27, "DD-PBE0": 1.0, "HISS": 1.24, "HSE06, relaxed": 1.2}, "of_which_the_images'_correction_in_r²SCAN_eV": 0.08, "relaxed_at_+1,_in_r²SCAN_at_the_lower_cutoff": {"over_the_form_given_at_+1_eV": 1.11, "film's_furthest_atom_from_its_first_place_Å": 2.35}}], "level_(+1/−1)_from_the_conduction_edge_eV": {"r²SCAN": 1.47, "HSE06": 1.24, "DD-PBE0": 0.98, "HISS": 0.88, "HSE06, relaxed": 1.2}, "that_level_with_each_form_at_−1_eV": {"searched as H⁻ on metal": {"r²SCAN": 1.96, "HSE06": 1.66, "DD-PBE0": 1.39, "HISS": 1.13, "HSE06, relaxed": 1.62}, "searched as a hydroxyl beside two trapped electrons": {"r²SCAN": 1.47, "HSE06": 1.24, "DD-PBE0": 0.98, "HISS": 0.88, "HSE06, relaxed": 1.2}}, "that_level_with_the_lower_forms_one_hop_away_eV": {"r²SCAN": 1.47, "HSE06": 1.24, "DD-PBE0": 0.98, "HISS": 0.88, "HSE06, relaxed": 1.2}, "stable_charge_at_the_conduction_edge,_before_any_hop": {"r²SCAN": "+1", "HSE06": "+1", "DD-PBE0": "+1", "HISS": "+1", "HSE06, relaxed": "+1"}, "those_methods_agree_on_it": true, "notes": ["At charge +1, the film doesn't go back once the defect is undone, but in r²SCAN stays 0.45 eV over where it began.", "In the second form at −1, in r²SCAN and HSE06, the highest filled level lies over the conduction edge or within 0.3 eV of it, so in a larger cell the band may take its electrons.", "In the second form at −1, the film doesn't go back once the defect is undone, but in r²SCAN stays 0.82 eV over where it began."], "note_on_the_runs": "A run of rough relaxations has up to four, with the time of all and the steps of the longest.", "run_times": ["rough r²SCAN relaxations of a search, in our DFT code, 30 runs (180 to 181 atoms): 52 to 719 s each on 8 vCPUs (AMD EPYC, Intel Xeon).", "relaxations with a learned potential, and not DFT, 2 runs (181 atoms): 7 to 8 s each on one shared H100.", "rough r²SCAN relaxations of a search, in our DFT code, 27 runs (180 to 181 atoms): 148 to 4,341 s each on 4 vCPUs (AMD EPYC, AMD EPYC 9755, Intel Xeon).", "r²SCAN relaxation and single point, in our DFT code, 5 runs (180 to 181 atoms): 199 to 676 s each on 8 vCPUs (AMD EPYC, Intel Xeon).", "single points in HSE06, DD-PBE0, HISS, with the search for lower states, in our DFT code, 2 runs (181 atoms): 41 to 45 s each on one H100.", "HSE06 relaxation and single point, in our DFT code, 2 runs (180 to 181 atoms): 21 to 28 s each on one H100.", "r²SCAN force constants by finite differences, in our DFT code, 3 runs (181 atoms): 341 to 511 s each on 8 vCPUs (AMD EPYC).", "single points in HSE06, DD-PBE0, HISS, with the search for lower states, in our DFT code, 2 runs (180 to 181 atoms): 46 to 50 s each on one H200.", "HSE06 relaxation and single point, in our DFT code (181 atoms): 27 s on one H200.", "the molecule H₂ in each method, in our DFT code (2 atoms): 69 s on one H200.", "HSE06 relaxation and single point, in our DFT code (181 atoms): 571 s on 16 vCPUs (AMD EPYC).", "r²SCAN relaxation and single point, in our DFT code (180 atoms): 17 s on one H200.", "single points in r²SCAN, HSE06, DD-PBE0, HISS, with the search for lower states, in our DFT code (180 atoms): 144 s on one H200.", "single points in HSE06, with the search for lower states, in our DFT code (180 atoms): 45 s on one H200."]}